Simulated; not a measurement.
{"formula": "PtAs2", "space_group": "Pa-3", "property": "relaxed structure and ground state", "method": {"name": "r²SCAN+D4", "program": "dft", "in_general": "The crystal is relaxed with density functional theory in a plane-wave PAW code, using r²SCAN+D4, with spin. That is r²SCAN, a meta-GGA functional, with the D4 correction for dispersion forces. DFT starts from a learned potential's guess (PET-MAD or PET-OMat) where that lies near the starting structure, and from the starting structure too where the guess goes far. A few collinear magnetic orders are tried wherever a moment survives, and the relaxation keeps the starting symmetry unless such an order lowers it. All this is at 0 K, for perfectly ordered crystals, without zero-point energy, spin–orbit coupling or a Hubbard U. D4 adds an attraction between pairs of atoms, whose strength goes by their elements, their numbers of neighbours and their estimated charges, and a term for triples. For many elements the pairs' strength can change abruptly with the number of neighbours, which put steps of up to 40 meV per atom in the energies of their measured crystals as we scaled the cells. Such steps turned up with Be, Na, Mg, K, Ca, Cr, Mn, Fe, Co, Ni, Rb, Sr, Tc, Ru, Pd, In, Sn, Cs, Ba, Eu, Re, Os, Tl and Pb, though seldom with some of them. Smaller ones, of up to about 7 meV per atom, also turned up with some of the other elements, most often Mo and W."}, "structure": {"cell": {"a": 5.989}, "sites": [["Pt", "4a", 0, 0, 0], ["As", "8c", 0.3839, 0.3839, 0.3839]], "relaxed_in": "r²SCAN+D4", "starting_structure": "a measured one from the Crystallography Open Database", "before_relaxation": {"space_group": "Pa-3", "cell": {"a": 5.967}, "sites": [["Pt", "4a", 0, 0, 0], ["As", "8c", 0.383, 0.383, 0.383]]}}, "values": {"volume_Å3_per_atom": 17.9, "density_g_per_cm3": 10.66, "formation_energy_eV_per_atom": -0.612, "band_gap_eV": 0.41, "least_direct_gap_eV": 1.18, "magnetic_order": "none"}, "measured": ["Measured at an unlisted temperature: a = 5.967 Å (Stassen and Heyding, Canadian Journal of Chemistry, 1968; COD 9012408). The relaxed volume is 1.1% larger. In the measured cell, the relaxed fractional coordinates put every atom within 0.01 Å of its measured place."], "notes_on_the_results": {"notes": ["Relaxed PtAs₂: space group Pa-3, 12 atoms in the primitive cell, 17.90 Å³ per atom, 10.66 g/cm³", "Neighbours: Pt has 6 As at 2.50 Å [PtAs₆ octahedron, angles 86 to 94°]. As has 1 As at 2.41 Å and 3 Pt at 2.50 Å.", "Formation energy: −0.612 eV per atom, from fcc Pt (space group Fm-3m) and grey As (space group R-3m).", "Magnetism: no moments survive from a start with parallel spins.", "Band gap (r²SCAN+D4): 0.41 eV, indirect, from a point near k = (0.39, 0, 0.36) to R. The least direct gap is 1.18 eV, at R. Here k is in the reciprocal axes of the conventional cell."]}, "run_times": {"this_calculation": ["r²SCAN+D4 single point, 3 runs (12 atoms): from 16 s (256 k-points) to 17 s (250 k-points) on 4 vCPUs, summing to 50 s.", "r²SCAN+D4 relaxation (12 atoms, 5×5×5 k-mesh, 5 steps): 29 s on 4 vCPUs (Intel Xeon).", "r²SCAN+D4 single point with band energies, 2 runs (12 atoms, 108 k-points): 25 s (bands at 36 k-points) and 35 s (bands at 66 k-points) on 4 vCPUs (AMD EPYC).", "r²SCAN+D4 single point with band energies (12 atoms, 108 k-points, bands at 89 k-points): 8 s on 16 vCPUs (AMD EPYC).", "Together these used 11 vCPU-minutes."]}}